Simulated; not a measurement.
{"formula": "BaCoIn3", "space_group": "Pm-3m", "property": "magnetic ground state among collinear orders", "method": {"name": "r²SCAN", "program": "dft", "known_error": "On metals of V to Ni other than oxides and halides in our tests, it told rightly whether a magnet has a net moment or is an antiferromagnet in 82 of 96, made strong magnets' net moments 14% too large on average, and gave moments to 13 of 22 that have no magnetic order. Its competing phases and elements may have used any of our builds. Put on one zero, their energies agreed within 0.13 meV per atom in nine of ten, but about one magnetic run in fifty ended in another state."}, "notes": ["The moments are spins alone, and a site's is that within a sphere whose radius is about 0.4 of its atom's shortest bond.", "r²SCAN puts the magnetic metals Cr, Fe and Co too low in energy beside many of their compounds, so one that has been made can seem unstable, most of all where that element is among its competing phases.", "Plain r²SCAN's moments in the antiferromagnetic metals that we tested were about right where the measured ones are large, but 1 to 2 μB too high where those are about 2 μB or less. Plain r²SCAN also gives moments, small or large, to many metals that have no magnetic order."], "caution": "Some of these results are doubtful; see the notes after them.", "structure": {"cell": {"a": 5.055}, "sites": [["Ba", "1a", 0, 0, 0], ["Co", "1b", 0.5, 0.5, 0.5], ["In", "3c", 0, 0.5, 0.5]], "relaxed_in": "r²SCAN", "starting_structure": "a calculated one from the Alexandria database"}, "values": {"magnetic_order": "antiferromagnetic", "kind_of_order_is_decided_in_this_method": true, "net_moment_μB_per_formula_unit": 0.0, "site_moments_μB": {"Co": [1.03, -1.03]}, "list_of_orders": [{"order": "the ground state's order (spins opposed in 1/3 of the Co–Co pairs at 5.06 Å)", "energy_meV_per_magnetic_atom": -34}, {"order": "parallel spins", "energy_meV_per_magnetic_atom": 0}, {"order": "spins opposed in 2/3 of the Co–Co pairs at 5.06 Å (0.6 μB on Co)", "energy_meV_per_magnetic_atom": 8.3}, {"order": "no moments", "energy_meV_per_magnetic_atom": 15.1}]}, "ground_state": {"method": "r²SCAN", "program": "dft", "energy_above_hull_meV_per_atom": 176}, "notes_on_the_results": {"notes": ["By their coarse meshes of k-points, the list's energies can be several meV off.", "Spins are opposed in 1/3 of the Co–Co pairs at 5.06 Å and in 2/3 at 7.15 Å. The spins form alternating (100) layers, 5.1 Å apart.", "This is the lowest state found from five collinear starts. The list's distances and energies, per Co, are from rougher runs with fewer k-points, on the structure relaxed from parallel spins. With the two compared states relaxed and with the full k-points, this state lies 37 meV per Co below parallel spins.", "In its magnetic order, a distortion strains the crystal by up to 0.2%, which is averaged out in the structure that is given."]}}